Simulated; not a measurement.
{"material": "amorphous Pb₄₈Te₅₂ oxide", "family": "optical oxide films and glasses", "design": {"base": "Pb", "second": "Te", "second_percent": 52, "third": null, "third_percent": 0, "fourth": null, "fourth_percent": 0}, "nominal_atomic_percent": {"O": 60.32, "Pb": 19.05, "Te": 20.63}, "method": "One cell of this glass, which learned potentials quenched from the melt and DFT then relaxed. One cell's values scatter about the glass's. Springs kept the hot anions from pairing. So fast a quench leaves more disorder than a real glass has, and the composition may really crystallise or unmix. VASP then calculated the cells in r²SCAN+rVV10 at one k-point, without spin. A cell counts as relaxed if no force is over 0.15 eV/Å. A learned potential proposes how the ions follow a strain or a field, and directions in which it slides are pinned. That can leave one cell's modulus a fifth too high. The moduli are Voigt's averages, an upper bound. Neighbours are counted within 1.32 times the cation's usual distance to its three nearest anions, and their means are over the cations. The mean bond length averages each kind of bond's median. The formation energy is from the elements' crystals and molecules, whose runs had their own cutoff and k-meshes, with no correction. The electrons' responses are plain r²SCAN's. The spectrum is of independent electrons on a finer mesh, with the empty bands raised by HSE06's shift. Tauc's line is fitted where α is 30,000 to 200,000 per cm, and no gap is given where it ends well below the cells' lowest transitions. The index is at 633 nm, from ε∞ in a finite field, with that spectrum's dispersion.", "check_against_measurements": {"summary": "Against measurements on dense films and bulk glasses of oxides and oxynitrides, this method's mean error, and its root-mean-square error in a change, were: density 1% low and 5% (45 cases); Young's modulus 18% low and 21% (29 cases); index 1% high and 3% (34 cases); dielectric constant κ 3% low and 37% (76 cases); Tauc gap 13% low and 23% (31 cases, and 1 with no value). Over amorphous materials of all sorts, they were 1% high and 2% for 50 bond lengths, and 1% high and 13% for 53 coordination numbers. No formation energy or thermal conductivity was compared.", "properties": {"density": {"bar": "met", "least_change_taken_as_resolved": "12%"}, "Young's modulus": {"bar": "missed, with an error in a change of 21% (23% among films), against a bar of 11% and 64% for predicting no change", "least_change_taken_as_resolved": "26%"}, "refractive index": {"bar": "missed, with an error in a change of 4.1% among films, against a bar of 3.5% and 19% for predicting no change", "least_change_taken_as_resolved": "7%"}, "dielectric constant κ": {"bar": "missed, with an error in a change of 37% (45% among films), against a bar of 15% and 90% for predicting no change", "least_change_taken_as_resolved": "57%"}, "Tauc gap": {"bar": "missed, with an error in a change of 23%, against a bar of 9% and 39% for predicting no change", "least_change_taken_as_resolved": "26%"}, "mean bond length": {"bar": "missed, with an error in a change of 2.7% among films, against a bar of 2% and 22% for predicting no change", "least_change_taken_as_resolved": "4%"}, "mean coordination number": {"bar": "missed, with an error in a change of 13% (15% among films), against a bar of 10% and 69% for predicting no change", "least_change_taken_as_resolved": "17%"}}}, "atoms_in_the_cell": {"O": 59, "Pb": 19, "Te": 20}, "density_g_per_cm3": 6.479, "youngs_modulus_gpa": 26.073, "mean_coordination": 4.41, "mean_bond_length_angstrom": 2.233, "formation_energy_ev_per_atom": -1.191, "static_dielectric_constant": 20.182, "refractive_index": 2.133, "tauc_gap_ev": 3.429, "bulk_modulus_gpa": 20.489, "shear_modulus_gpa": 10.122, "electronic_dielectric_constant": 4.256, "hse06_gap_between_levels_at_gamma_ev": 3.528, "failures": [], "structure_from_the_learned_potential": {"cubic_cell_side_angstrom": 12.297, "positions_angstrom": {"O": [[11.891, 6.428, 4.476], [12.168, 11.461, 9.402], [7.502, 8.871, 9.329], [8.294, 7.901, 1.67], [12.061, 10.583, 1.901], [7.492, 0.58, 4.179], [11.103, 9.015, 5.363], [11.393, 3.403, 3.918], [12.148, 9.635, 11.295], [10.521, 3.545, 7.98], [11.136, 6.858, 7.248], [7.703, 10.107, 4.889], [9.302, 5.35, 2.705], [10.084, 6.273, 0.207], [1.489, 3.986, 8.842], [4.734, 9.245, 5.142], [9.914, 2.201, 5.763], [5.516, 7.91, 7.726], [9.595, 0.891, 8.325], [7.344, 3.168, 2.919], [1.919, 8.569, 3.007], [4.361, 1.428, 11.881], [7.034, 1.57, 8.976], [10.122, 11.416, 11.358], [4.234, 3.356, 1.893], [3.664, 6.72, 6.03], [4.331, 1.256, 3.947], [6.807, 6.966, 5.575], [2.687, 11.713, 10.699], [7.892, 6.357, 8.015], [2.315, 7.781, 11.405], [2.84, 6.866, 8.85], [4.129, 2.76, 9.21], [2.255, 5.943, 1.605], [6.041, 4.342, 11.034], [5.604, 11.09, 3.195], [9.868, 5.009, 5.696], [11.4, 7.237, 10.443], [3.278, 4.512, 11.457], [4.795, 6.749, 10.779], [1.425, 8.361, 6.193], [12.106, 10.882, 6.836], [2.986, 12.16, 1.26], [8.809, 1.588, 0.231], [4.289, 7.004, 2.995], [11.016, 12.188, 4.023], [11.195, 0.878, 1.424], [9.621, 10.161, 8.2], [2.391, 10.897, 6.322], [3.247, 3.975, 6.696], [5.463, 4.242, 4.712], [12.295, 7.665, 0.811], [4.326, 10.87, 8.198], [11.647, 1.382, 10.622], [8.842, 3.162, 9.998], [6.705, 5.854, 2.783], [7.055, 11.298, 7.887], [2.022, 9.552, 8.875], [5.732, 11.995, 10.265]], "Pb": [[6.368, 8.253, 3.557], [1.12, 5.913, 11.786], [9.194, 11.892, 1.002], [2.693, 2.588, 0.446], [11.813, 1.199, 8.374], [1.56, 6.024, 7.097], [9.837, 11.155, 6.028], [3.461, 3.271, 4.053], [3.396, 11.523, 3.503], [5.916, 1.486, 2.316], [11.55, 5.2, 2.564], [9.514, 1.852, 3.502], [6.878, 2.145, 11.243], [5.35, 5.308, 6.775], [9.928, 5.758, 8.998], [4.767, 5.515, 1.145], [10.41, 2.845, 11.758], [11.933, 9.171, 8.77], [1.556, 9.422, 0.842]], "Te": [[3.587, 8.099, 10.059], [2.458, 6.82, 3.317], [7.278, 4.626, 4.09], [4.067, 11.849, 11.947], [8.732, 2.569, 8.172], [4.55, 4.861, 10.076], [0.676, 9.917, 5.447], [11.991, 11.75, 11.267], [3.887, 8.549, 6.631], [5.66, 0.244, 8.481], [10.829, 8.162, 11.996], [0.004, 12.262, 2.661], [8.39, 6.133, 1.188], [6.439, 11.485, 4.879], [7.382, 7.953, 7.197], [10.442, 7.082, 5.492], [2.463, 11.26, 8.261], [8.222, 10.587, 9.36], [2.646, 2.788, 8.04], [11.152, 3.632, 5.873]]}}, "structure_relaxed_by_dft": {"cubic_cell_side_angstrom": 12.396, "positions_angstrom": {"O": [[11.992, 6.518, 4.495], [12.261, 11.601, 9.52], [7.593, 8.938, 9.302], [8.252, 7.978, 1.902], [12.291, 10.698, 1.972], [7.611, 0.433, 4.231], [11.33, 9.082, 5.414], [11.384, 3.445, 3.983], [12.225, 9.8, 11.416], [10.576, 3.61, 8.045], [11.295, 6.978, 7.31], [7.624, 10.031, 4.852], [9.346, 5.42, 2.809], [10.27, 6.525, 0.559], [1.552, 3.782, 8.687], [4.561, 9.278, 5.162], [9.904, 2.301, 5.841], [5.575, 7.98, 7.693], [9.634, 0.977, 8.419], [7.497, 3.129, 3.135], [2.477, 8.677, 2.721], [4.348, 1.517, 11.891], [7.034, 1.648, 8.932], [10.193, 11.555, 11.468], [4.429, 3.43, 1.861], [3.637, 6.75, 6.179], [4.395, 1.373, 3.936], [6.823, 7.011, 5.553], [2.783, 11.712, 10.868], [7.989, 6.452, 7.957], [2.449, 7.858, 11.547], [2.556, 6.813, 9.033], [4.078, 2.398, 9.025], [2.292, 5.957, 1.573], [5.937, 4.257, 11.026], [5.607, 11.208, 3.23], [10.005, 5.132, 5.784], [11.255, 7.456, 10.646], [3.205, 4.442, 11.582], [4.717, 6.603, 10.669], [1.598, 8.45, 6.142], [12.2, 10.96, 6.916], [3.17, 12.315, 1.252], [8.841, 1.659, 0.236], [4.27, 6.545, 3.259], [11.229, 12.267, 4.115], [11.215, 0.826, 1.465], [9.713, 10.298, 8.252], [2.393, 10.955, 6.55], [3.365, 3.984, 6.655], [5.626, 4.264, 4.824], [0.139, 7.848, 0.801], [4.344, 10.974, 8.377], [11.679, 1.424, 10.727], [8.857, 3.217, 10.054], [6.76, 5.771, 2.745], [7.12, 11.398, 7.955], [2.015, 9.623, 9.057], [5.746, 12.237, 10.276]], "Pb": [[6.236, 8.245, 3.592], [1.132, 6.045, 11.944], [9.201, 12.056, 0.991], [2.751, 2.59, 0.586], [11.867, 1.256, 8.474], [1.587, 5.935, 7.132], [9.996, 11.078, 5.996], [3.613, 3.459, 4.062], [3.44, 11.739, 3.5], [6.017, 1.545, 2.364], [11.608, 5.236, 2.625], [9.561, 1.805, 3.604], [6.889, 2.133, 11.244], [5.398, 5.389, 6.849], [9.986, 5.889, 8.986], [4.819, 5.555, 1.142], [10.412, 2.909, 11.818], [11.987, 9.278, 8.948], [1.684, 9.652, 0.724]], "Te": [[3.544, 8.042, 10.044], [2.441, 6.904, 3.247], [7.395, 4.696, 4.16], [4.215, 12.033, 12.016], [8.785, 2.642, 8.228], [4.396, 4.73, 10.141], [0.798, 10.08, 5.57], [12.039, 11.909, 11.37], [3.803, 8.603, 6.693], [5.709, 0.29, 8.461], [10.961, 8.364, 12.265], [0.014, 0.009, 2.675], [8.483, 6.262, 1.309], [6.482, 11.499, 4.903], [7.409, 8.034, 7.155], [10.6, 7.191, 5.556], [2.506, 11.344, 8.514], [8.274, 10.657, 9.378], [2.689, 2.63, 7.791], [11.192, 3.677, 5.933]]}}, "run_times": ["melt and quench on the learned potential PET-MAD-S 1.6 (with VASP's single points, to correct its pressure), 6 runs (98 to 101 atoms): 4,454 to 5,126 s each on 4 vCPUs (Intel Xeon).", "r²SCAN+rVV10 relaxation in VASP, 6 runs (98 to 101 atoms): 620 to 4,064 s each on 16 vCPUs (AMD EPYC, Intel Xeon).", "r²SCAN response to a field in VASP, 3 runs (98 to 101 atoms): 1,217 to 2,697 s each on 16 vCPUs (AMD EPYC, Intel Xeon).", "r²SCAN+rVV10 force constants in VASP, 3 runs (98 to 101 atoms): 852 to 1,118 s each on 16 vCPUs (AMD EPYC, Intel Xeon).", "r²SCAN+rVV10 elastic constants in VASP, 6 runs (98 to 101 atoms): 1,243 to 1,609 s each on 16 vCPUs (AMD EPYC, Intel Xeon).", "HSE06 levels in VASP, 4 runs (98 to 101 atoms): 313 to 456 s each on 16 vCPUs (AMD EPYC, Intel Xeon).", "r²SCAN optical spectrum in VASP, 4 runs (98 to 101 atoms): 744 to 2,589 s each on 16 vCPUs (AMD EPYC, Intel Xeon).", "r²SCAN response to a field in VASP, with no result: 7,435 s on 16 vCPUs (AMD EPYC)."]}